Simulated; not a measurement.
{"formula": "PdF2", "space_group": "P4_2/mnm", "property": "orbital make-up of the electronic states", "method": {"name": "r²SCAN, with Löwdin's projections of the states", "program": "our DFT code", "known_error": "In our tests on 61 crystals, our DFT code and VASP agreed within 0.05 eV on a centre and 1 point on a share nine times in ten, but another choice of orbitals often changes a share by 10 to 60% of itself, and typically moves a centre by 0.1 eV, or by 0.3 for an early metal's d and 0.7 for a metal's p."}, "notes": ["Our DFT code projects the states on free atoms' orbitals, made orthogonal by Löwdin's method, and our own script averages over energy, so counts and shares are approximate.", "A shell's centre is the mean energy of the middle 80% of its filled states, over all its element's atoms, and its marks are the means around their 10% and 90% points. Its count includes its share of the bonds, so a formally empty shell has one too.", "What a shell has below the lowest energy that is counted, as in the 2s bands of N, O and F, is left out, so its count can be short.", "Energies are from the valence-band top, and states are counted down to −12 eV. A shell may have gaps between its marks, so its centre is a mean and needn't be a level. Weight in a distant band can pull a mark far out, and the centre too.", "The shares of the highest filled and the lowest empty state are means over any states that are degenerate with them. Those within 0.3 eV can differ, since a flatter band nearby can outweigh that state.", "The rest of the states lies in shells that aren't named, such as most elements' outer s, or in no orbital, as between the atoms. Most metals' empty p shells aren't projected on, so their neighbours' counts and shares take in part of that weight.", "The remaining notes are on the crystal's structure and ground state.", "r²SCAN can choose the wrong magnetic order, or give one to a crystal that really has none."], "caution": "The crystal's structure or ground state is in some doubt; see the notes after the results.", "structure": {"cell": {"a": 5.018, "c": 3.347}, "sites": [["Pd", "2a", 0, 0, 0], ["F", "4f", 0.3029, 0.3029, 0]], "relaxed_in": "r²SCAN", "starting_structure": "a measured one from the Crystallography Open Database"}, "values": {"filled_shells": {"Pd 4d": {"electrons_per_atom": 8.3, "centre_eV": -1.92, "lower_mark_eV": -5.6, "upper_mark_eV": -0.6}, "F 2p": {"electrons_per_atom": 5.6, "centre_eV": -4.47, "lower_mark_eV": -6.1, "upper_mark_eV": -1.8}}, "shares_within_0.3_eV_of_the_valence_band_top_percent": {"Pd 4d": 60, "F 2p": 39, "the rest": 1}, "shares_within_0.3_eV_of_the_conduction_band_bottom_percent": {"Pd 4d": 78, "F 2p": 16, "the rest": 6}, "shares_of_the_highest_filled_state_percent": {"Pd 4d": 59, "F 2p": 40, "the rest": 1}, "shares_of_the_lowest_empty_state_percent": {"Pd 4d": 78, "F 2p": 10, "the rest": 12}}, "ground_state": {"method": "r²SCAN", "program": "our DFT code", "energy_above_hull_meV_per_atom": 0, "magnetic_order": "antiferromagnetic"}, "notes_on_the_results": {"notes": ["The remaining notes are on the crystal's structure and ground state.", "Without a U, the gap in r²SCAN of a compound with moments on an open d shell can be several times too narrow."]}, "run_times": {"this_property": ["Our DFT code, r²SCAN single point with density of states (6 atoms, 200 k-points, 2,057-point k-mesh for the density of states, spin-polarised): 7 s on 16 vCPUs (AMD EPYC)."]}}